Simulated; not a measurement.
{"formula": "CrPaGe2O8", "space_group": "I-4m2", "property": "magnetic ordering temperature, exchange couplings and magnons", "method": {"name": "r²SCAN+U (U = 1 eV on Cr) fit to collinear orders' energies, with a classical Monte Carlo", "program": "The DFT code and UppASD 6.0.2", "known_error": "On oxides and fluorides with a U it was mostly too low, and came within a quarter of the measured ordering temperature for 7 of 9 in our first test but only 1 of 11 in a second, where it gave 0.1 to 2 times the measured one, and it was far too high for a ferromagnetic iodide."}, "notes": ["These values belong to the calculated collinear order, which may well not be the real one, and another order would have others.", "The couplings are from the energies of collinear orders, with the relaxed crystal held. 6 runs were made, in cells of up to 24 atoms. The k-meshes have 32 to 36 points.", "They are fitted to E = −Σ J e·e over pairs of unit vectors, so a positive J favours parallel spins. There are 3 couplings, out to 6.7 Å, which take in those of longer bonds. They have as many terms as there are energies, so nothing tests the fit.", "The model leaves out anisotropy, which can hold a collinear order against a small gain.", "The Curie–Weiss temperature is much rougher than an ordering temperature, and can have the wrong sign where couplings compete.", "A coupling's neighbours are the number of such pairs that an atom of its first site has, on average.", "With the same couplings, quantum spins S would have mean-field and Curie–Weiss temperatures (S + 1)/S times as large as these classical ones.", "With a U the couplings and magnons may still be too strong. Classical spins order too low, which can hide that in the temperature.", "The values leave out spin–orbit coupling.", "The remaining notes are on the crystal's structure and ground state.", "Few compounds of Pa have been made, so a missing competing phase is likelier than usual.", "In our tests on oxides, the gap in r²SCAN with a U missed measured ones by 0.5 eV on average, and was about as often too wide as too narrow.", "r²SCAN+U can choose the wrong magnetic order, or give one to a crystal that really has none."], "caution": "Some of these results are doubtful; see the notes after them.", "values": {"neel_temperature_K": null, "mean_field_temperature_K": null, "curie_weiss_temperature_K": 0.68, "model_keeps_the_order": false, "magnon_bandwidth_meV": null, "mean_spins_with_what_they_induce_μB": {"Cr": 3.0}, "chief_couplings": [{"pair": "Cr–Cr", "distance_Å": 5.74, "neighbours": 8, "spins": "opposed", "J_meV": -0.07}, {"pair": "Cr–Cr", "distance_Å": 6.44, "neighbours": 2, "spins": "parallel", "J_meV": -0.09}, {"pair": "Cr–Cr", "distance_Å": 6.73, "neighbours": 4, "spins": "parallel", "J_meV": 0.23}]}, "structure": {"cell": {"a": 6.725, "c": 6.438}, "sites": [["Cr", "2a", 0, 0, 0], ["Pa", "2c", 0, 0.5, 0.25], ["Ge", "2b", 0, 0, 0.5], ["Ge", "2d", 0, 0.5, 0.75], ["O", "8i", 0.1849, 0, 0.6865], ["O", "8i", 0.3059, 0, 0.063]], "relaxed_in": "r²SCAN+U (U = 1 eV on Cr)", "starting_structure": "a calculated one from the Alexandria database"}, "ground_state": {"method": "r²SCAN+U", "program": "dft", "energy_above_hull_meV_per_atom": 216, "magnetic_order": "antiferromagnetic"}, "notes_on_the_results": {"notes": ["All of one atom's couplings add up to: Cr +1.32 meV. In such a sum each counts as positive where it favours this order. In the model, parallel spins lie 0.57 meV per spin above this order, with the structure held.", "Cooled in UppASD, the model ends in a spiral or canted state, 0.01 meV per spin below this order. That gain is 1.6% of the cooled state's energy. In that state the Cr–Cr pairs at 5.74 Å that are opposed in this order have a mean cosine of −0.77, and the Cr–Cr pairs at 6.44 Å that are parallel in this order have a mean cosine of +0.17.", "In a classical Monte Carlo (UppASD) the cooled state orders at 3.5 K, against 5.2 K in mean field. Since that state isn't the collinear order that was calculated, neither of its temperatures is given as a value."]}, "run_times": {"this_property": ["r²SCAN+U single point, 6 runs (24 atoms, spin-polarised): from 71 s (36 k-points) to 2.6 min (32 k-points) on 4 vCPUs (Intel Xeon), summing to 12 min.", "UppASD, classical Heisenberg Monte Carlo temperature scan with the model's ground state (2 spins and 14 couplings per cell, supercells of some thousands of spins): 44 s on 16 vCPUs (AMD EPYC).", "Together these used 60 vCPU-minutes."]}}